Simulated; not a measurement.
{"formula": "Sc3Hf3FeTe2", "space_group": "Amm2", "property": "plasma frequency and Fermi velocity", "method": {"name": "r²SCAN", "program": "The DFT code and BoltzTraP2 26.3.1", "known_error": "In our tests on 28 metals, its plasma frequencies missed the measured ones by 13% in the median and were mostly too high, most of all in the magnets Fe and FeSn, at 1.7 and 2.6 times the measured."}, "notes": ["BoltzTraP2 interpolated the bands from 190 irreducible k-points. The sums over the Fermi surface are at 300 K, without spin–orbit coupling. The plasma frequency is Drude's, unscreened. All electrons are taken to have one mean free path λ, which isn't calculated. Correlations that make electrons heavier are left out.", "These are the figures of the magnetic order that is given, and can change much with that order.", "The remaining notes are on the crystal's structure and ground state.", "r²SCAN can give a metal moments that are too large, or that the real one lacks, and can choose the wrong order."], "caution": "The crystal's structure or ground state is in some doubt; see the notes after the results.", "values": {"plasma_frequency_eV": 2.56, "rms_fermi_velocity_1e5_m_per_s": 2.78, "resistivity_times_mean_free_path_1e-16_ohm_m2": 22.4, "lowest_plasma_frequency_eV": 1.62, "highest_plasma_frequency_eV": 3.73, "resistivity_times_mean_free_path_along_best_axis_1e-16_ohm_m2": 11.1, "resistivity_times_mean_free_path_along_worst_axis_1e-16_ohm_m2": 47.7, "spin_polarisation_of_current_percent": 44}, "structure": {"cell": {"a": 3.684, "b": 13.522, "c": 7.676}, "sites": [["Sc", "2a", 0, 0, 0], ["Sc", "4d", 0, 0.1979, 0.4075], ["Hf", "2b", 0.5, 0, 0.3723], ["Hf", "4e", 0.5, 0.1183, 0.7189], ["Fe", "2a", 0, 0, 0.6197], ["Te", "4e", 0.5, 0.1663, 0.1046]], "relaxed_in": "r²SCAN", "starting_structure": "a calculated one from the Open Quantum Materials Database"}, "ground_state": {"method": "r²SCAN", "program": "dft", "energy_above_hull_meV_per_atom": 69, "magnetic_order": "ferromagnetic", "kind_of_order_is_decided_in_this_method": false}, "notes_on_the_results": {"notes": ["The plasma frequency is 3.73 eV along a, 1.74 along b and 1.62 along c, with a root mean square of 2.56.", "The resistivity times λ is 11.1 × 10⁻¹⁶ Ω m² along a, 43.7 along b and 47.7 along c, with a harmonic mean of 22.4.", "The mean plasma frequency is 2.17 eV for the majority spin and 1.35 eV for the minority spin, which add in squares. In these sums the two spins have 0.33 and 0.35 states per eV and atom, with root-mean-square velocities of 3.40 and 2.05 × 10⁵ m/s. With one relaxation time, the current's spin polarisation is 44%, in favour of the majority spin.", "The remaining notes are on the crystal's structure and ground state.", "The crystal's relaxation began in space group P-62m with 9 atoms in the primitive cell, and didn't keep that symmetry.", "The magnetic order is undecided, since the lowest states are too close to rank with confidence."]}, "run_times": {"this_property": ["r²SCAN single point with band energies, 3 runs (9 atoms, 480 k-points, spin-polarised): from 47 s (bands at 78 k-points) to 84 s (bands at 320 k-points) on 16 vCPUs (AMD EPYC), summing to 3.0 min.", "BoltzTraP2, band interpolation and Boltzmann transport, 2 runs (9 atoms): 4 s (13 bands, 78 irreducible k-points) and 4 s (14 bands, 190 irreducible k-points) on 4 vCPUs (Intel Xeon).", "Together these used 49 vCPU-minutes."]}}